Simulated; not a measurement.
{"formula": "TiNbPt2", "space_group": "P4/mmm", "property": "magnetic ordering temperature, exchange couplings and magnons", "method": {"name": "r²SCAN linear response, with a classical Monte Carlo", "program": "The DFT code and UppASD 6.0.2"}, "notes": ["The spins are turned slightly, with all the electrons free to relax, and the energy is mapped on E = −Σ J e·e over pairs of unit vectors, so a positive J favours parallel spins.", "The Curie–Weiss temperature is much rougher than an ordering temperature, and can have the wrong sign where couplings compete.", "A coupling's neighbours are the number of such pairs that an atom of its first site has, on average.", "The values leave out spin–orbit coupling.", "The remaining notes are on the crystal's structure and ground state.", "r²SCAN can give a metal moments that are too large, or that the real one lacks, and can choose the wrong order."], "caution": "Some of these results are doubtful; see the notes after them.", "values": {"curie_temperature_K": 67, "mean_field_temperature_K": 328, "curie_weiss_temperature_K": 328, "model_keeps_the_order": true, "magnon_bandwidth_meV": 665, "mean_spins_with_what_they_induce_μB": {"Ti": 0.71}, "chief_couplings": [{"pair": "Ti–Ti", "distance_Å": 2.81, "neighbours": 4, "J_meV": 30.7}, {"pair": "Ti–Ti", "distance_Å": 3.97, "neighbours": 4, "J_meV": -5.9}, {"pair": "Ti–Ti", "distance_Å": 5.61, "neighbours": 4, "J_meV": -2.8}, {"pair": "Ti–Ti", "distance_Å": 8.42, "neighbours": 4, "J_meV": -2.1}, {"pair": "Ti–Ti", "distance_Å": 8.49, "neighbours": 8, "J_meV": 0.43}]}, "structure": {"cell": {"a": 2.805, "c": 8.009}, "sites": [["Ti", "1a", 0, 0, 0], ["Nb", "1b", 0, 0, 0.5], ["Pt", "2h", 0.5, 0.5, 0.2433]], "relaxed_in": "r²SCAN", "starting_structure": "a calculated one from the Alexandria database"}, "ground_state": {"method": "r²SCAN", "program": "dft", "energy_above_hull_meV_per_atom": 13, "magnetic_order": "ferromagnetic", "kind_of_order_is_decided_in_this_method": false}, "notes_on_the_results": {"notes": ["In this calculation it is a metal.", "All of one atom's couplings add up to: Ti +84.7 meV. The model fades them out between 12 and 24 Å, and each sum is of the faded ones, though the chief couplings are given whole.", "In the model this order is stable against every small turn, so no spiral, canting or other order lies lower.", "Moments this small change their size as they turn, which the model leaves out, so the temperatures may be wrong by a factor of two or more. Couplings that oppose this order cancel 39% of those that favour it. The Monte Carlo's figure is sensitive to errors in that share.", "The magnons are from linear spin-wave theory without anisotropy, and the stiffness D of ħω = Dq² is 51 meV Å², the geometric mean of three principal values that run from 40 to 84. That is an exchange stiffness A of 0.23 pJ/m. But the long waves depend too much on distant couplings for that to be given as a value. The higher magnons would be broadened by the electrons' spin flips. The model holds these small moments at a fixed size, so its magnons may be far off.", "The response is on a k-mesh of 1,350 points, with a smearing of 0.1 eV.", "A metal's distant couplings converge slowly. In our test on 142 metals of up to 16 atoms, by the force theorem, a k-mesh 1.5 times as fine, with the couplings faded out by 36 Å, changed the mean-field temperature by a median 1%. It changed those stiffnesses and magnon speeds that we would give as values by a median 3%, and one in ten by over 14%, and it reversed the order's stability against small turns in 9 of the metals.", "The remaining notes are on the crystal's structure and ground state.", "The magnetic order is undecided, since the lowest states are too close to rank with confidence."]}, "run_times": {"this_property": ["r²SCAN single point (4 atoms, 256 k-points, spin-polarised, light settings): 9 s on 4 vCPUs (Intel Xeon).", "r²SCAN single point with exchange couplings (4 atoms, 1,350 k-points, spin-polarised): 4.8 min on 4 vCPUs (Intel Xeon).", "UppASD, classical Heisenberg Monte Carlo temperature scan with the model's ground state and spin waves (1 spin and 458 couplings per cell, supercells of some thousands of spins): 6.9 min on 2 vCPUs (AMD EPYC).", "Together these used 33 vCPU-minutes."]}}